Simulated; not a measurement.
{"formula": "Mg3Pd2Ga7", "space_group": "R-3m", "property": "Bader charges", "method": {"name": "r²SCAN, with Bader's analysis of the density", "program": "our DFT code", "known_error": "In our tests on over 100 crystals, our DFT code's and VASP's mean charges of an element differed by 0.01 e in the median, and by about 0.3 e at most, in perchlorates, where our DFT code's match a calculation with all the electrons."}, "notes": ["Sites are numbered by element in the order of the structure's list, and are given only where an element's atoms differ by 0.05 e or more.", "A Bader charge is not an oxidation state: in a salt it's usually smaller, and in an alloy it also counts how the atoms share the space.", "Our own script averages the atoms' charges, and gives any maximum of the density on a bond between two like atoms of a non-metal or metalloid to those atoms.", "Electrons between the atoms, as in an electride, count as an atom's unless the density has a maximum there."], "caution": "The crystal's structure or ground state is in some doubt; see the notes after the results.", "structure": {"cell": {"a": 5.337, "c": 25.356}, "sites": [["Mg", "3a", 0, 0, 0], ["Mg", "6c", 0, 0, 0.1444], ["Pd", "6c", 0, 0, 0.336], ["Ga", "3b", 0, 0, 0.5], ["Ga", "18h", 0.1626, 0.8374, 0.2505]], "relaxed_in": "r²SCAN", "starting_structure": "a calculated one from the Alexandria database"}, "values": {"mean_charges_e": {"Mg": 1.57, "Pd": -0.91, "Ga": -0.41}, "charges_of_unlike_sites_e": {"Mg1": 1.6, "Mg2": 1.55, "Ga1": -0.53, "Ga2": -0.39}, "mean_basin_volumes_Å3": {"Mg": 7.3, "Pd": 21.7, "Ga": 20.5}}, "ground_state": {"method": "r²SCAN", "program": "our DFT code", "energy_above_hull_meV_per_atom": 108, "magnetic_order": "none"}, "notes_on_the_results": {"notes": ["The remaining notes are on the crystal's structure and ground state.", "Another structure of this formula, one built by analogy with a form of Mg₃Co₂Ga₇, in space group C2/c, lies 108 meV per atom below the crystal."]}, "run_times": {"this_property": ["Our DFT code, r²SCAN single point with Bader charges (12 atoms, 500 k-points): 45 s on 4 vCPUs (Intel Xeon)."]}}